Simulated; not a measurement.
{"formula": "BaSn2S5", "space_group": "Pccn", "property": "the gap in a hybrid made for molecules, with unscreened exchange at long range", "method": {"name": "a long-range corrected hybrid, starting from the crystal as relaxed in r²SCAN+rVV10", "program": "dft", "settings": {"hybrid": "CAM-B3LYP"}, "run_in": "CAM-B3LYP", "as_run": ["The DFT code calculated the crystal as relaxed in r²SCAN+rVV10, with no atom moved, in CAM-B3LYP, which has 19% exact exchange at short range and 65% at long range, with parameters fitted to molecules."], "in_general": "CAM-B3LYP (Yanai et al., 2004) and LC-ωPBE (Vydrov and Scuseria, 2006) lack a crystal's screening. Spin–orbit coupling and zero-point motion are left out. Allowing for those, in our tests CAM-B3LYP's gaps were 1 to 3 eV too wide in semiconductors and main-group oxides, and LC-ωPBE's 4 to 5, reaching 5 and 7 with partly filled d shells. CAM-B3LYP was within about 1 eV in alkali halides and alkaline-earth fluorides. The DFT code gives the levels and the moments. Our own scripts find the band edges, taking levels between the k-mesh's points from a like hybrid of shorter range."}, "notes": ["The DFT code calculated the crystal as relaxed in r²SCAN+rVV10, with no atom moved, in CAM-B3LYP, which has 19% exact exchange at short range and 65% at long range, with parameters fitted to molecules."], "values": {"band_gap_by_CAM-B3LYP_in_eV": 5.09}, "structure": {"cell": {"a": 6.673, "b": 10.693, "c": 11.352}, "sites": [["Ba", "4c", 0.25, 0.25, 0.1979], ["Sn", "8e", 0.2463, 0.5597, 0.4716], ["S", "4d", 0.25, 0.75, 0.3438], ["S", "8e", 0.0499, 0.5287, 0.6505], ["S", "8e", 0.0708, 0.1357, 0.4364]], "relaxed_in": "r²SCAN+rVV10", "starting_structure": "a measured one from the Crystallography Open Database"}, "notes_on_the_results": {"notes": ["Band gap (CAM-B3LYP): 5.09 eV, indirect, from the zone-boundary point k = (0, 0.5, 0) to Γ. At their nearest, the two edges' k-points lie 0.29 Å⁻¹ apart. The least direct gap is 5.16 eV, at Γ. r²SCAN+rVV10's own gap is 1.97 eV, from a point near k = (0, 0, 0.39) to Γ, and its least direct gap is 2.04 eV. Here k is in the reciprocal axes of the conventional cell."]}, "run_times": {"this_calculation": ["CAM-B3LYP single point (32 atoms, 12 k-points): 4.2 min on 32 vCPUs (AMD EPYC).", "The DFT code, double-range-separated hybrid single point with band energies (32 atoms, 12 k-points, bands at 8 k-points): 2.5 min on 32 vCPUs (AMD EPYC).", "Together these used 3.6 vCPU-hours."]}}